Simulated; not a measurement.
{"film": "Ru", "face": "Ru(0001)", "precursor": "Ru3(CO)12", "co_reactants": ["CH3OH"], "about": "A calculated cycle of thermal atomic layer deposition (ALD), in growth on one face of the film itself, so it says nothing of nucleation on another material. Its values are calculated, and use a measurement only where they say so. The precursor and the process may never have been tried, and volatility wasn't calculated. * marks an adsorbed species, (g) a gas and (s) a solid. Formulas show which atoms are joined, and no multiple bonds.", "caveat": "In rev-vdW-DF2's tests of this slab with Cl, CO and an adatom, a finer k-mesh than the energies' moved an energy of adsorption by up to 0.01 eV (0.5%), a wider cell (where the site was the same) by 0.01 eV (0.6%), and more held layers by 0.07 eV (3.3%), where the percentages are of those energies' mean size.", "series": ["Thermal ALD on Ru(0001) with CH3OH, in which the metal's precursor changes", "Thermal ALD on Ru(0001) from Ru3(CO)12, in which the co-reactant changes", "Thermal ALD from Ru3(CO)12 and CH3OH, in which the film or its face changes"], "conditions": "Ru3(CO)12 at 10 Pa for 2 s, then CH3OH at 100 Pa for 10 s, each followed by 5 s in vacuum. Single Ru(CO)4 units are in equilibrium with larger molecules, which are taken to land as such units with no barrier.", "method": {"slab": "The slab was cut from the crystal at rev-vdW-DF2's lattice (a = 2.711, c = 4.276 Å), and is 6.4 Å thick, with its lowest 50% of atoms held.", "dft": "Plane-wave PAW DFT in our DFT code. Each adsorbed fragment and each step was calculated alone on a slab about 11 to 14 Å wide. Learned potentials proposed poses and paths, and rev-vdW-DF2 gave the structures and the adsorbates' harmonic vibrations. r²SCAN+rVV10, optB88-vdW and RPBE are single points on those. optB88-vdW is close kin to rev-vdW-DF2, so their agreement shows little. RPBE has no dispersion, and can leave a molecule unbound on those structures, which acts as a false barrier to its landing, so its kinetics means little for bulky precursors.", "network": "The steps were listed by rule: the loss of each ligand, the scissions of small fragments, chosen transfers of H and of ligands, and the ways to volatile products. A step outside that list may be faster. A metal complex or silane that any of our cycles doses is taken only in the pose in which it lands, even where a step makes it on the face. Some have a form that is lower by 0.2 to about 2 eV, so such a step can be far too slow. No step here joins C* to C2*, which can matter. ", "rates": "Harmonic transition-state theory, on the adsorbates' own modes less a saddle's lowest, with those under 50 cm⁻¹ raised to that, and ideal gases with their full entropy. There's no tunnelling, and equivalent paths count once. Diffusion and a molecule's landing in its adsorbed state are assumed to have no barrier. An atom joins or leaves a solid, with no barrier, as a bare adatom. On a flat face a lone one usually lies well above the solid, so the last ligand may leave more easily at a real step or island. A metal atom can also do so with one of the face's O, as at a kink, and in a further run with one halogen. Either can give etching, which may or may not be real. Where DFT's layers of a compound film's own elements, or of Al or Zn, gather into islands, atoms also pass straight between those and the solids, which can speed etching as well as growth, though a step's values are a lone adatom's. Other atoms first have to leave theirs.", "simulation": "Our own mean-field rate equations, with 15 sites a nm² and nothing fitted to measurements, ran from the clean face for up to 100 cycles. Residues can go on building up for thousands, so even a growth that isn't marked as still changing may later fall, or stop. By-products never return, one with a metal, Si or B but no C or H leaves no faster than its vapour pressure in that functional allows (where it isn't also a reactant, and the calculated solids and 100 Pa of O2 can make it up; RPBE's is often many powers of ten above the others', and can give false etching), and the face keeps its structure. In a cycle, residues stay on top and block the face, and a solid that their chemical potentials favour is only noted. The precursor was also run by itself, on the steps that all its cycles on this face share, and once more with its metal's carbides, nitrides, oxides and phosphides free to grow and one atomic layer of the film within reach. Any carbon of its own can also become graphite, with no barrier, in a third such run, and in no other. In those three its own O, and its N except on a nitride, are crowded as its other fragments are. No other solid has a surface of its own, so the model can miss the growth of an oxide that ends a real window. The cycles ended sooner only where they repeated exactly, or were very slow to integrate. Any others are marked as still changing if their deposit varied by over 5% plus 0.005 atoms a nm² in the last 30, unless they swing. A swing's mean can depend on the time steps. Bare foreign adatoms that are under 1e-20 a site name no solid, unless the face also holds islands of them, or bare carbon chains.", "crowding": "A fragment's binding weakens as in DFT's layers of it, or of one with the same two or more atoms other than H, and steeply beyond the densest, which a small cell can make too sharp for a large ligand. Any other, and NH3, is raised by the layer's spreading pressure times its van der Waals footprint, and if it's volatile by at most its binding. Any attraction in DFT's layers is left out, unless single atoms gather into islands. A gas with a calculated vapour pressure counts as volatile above 1e-4 Pa, a sharp switch that can itself start or stop the growth. Only this cycle's own layers lend their curves, so another cycle on this face may crowd the same fragment differently. A molecule that may lie on top of the layer takes almost no room, so one that evaporates slowly can pile up past a layer. A metal complex's saddle is raised as its reactants are, and any other by the mean of its two sides. There are no hydrogen bonds between unlike species, so NH3 and H2O are hindered too much. In 5678 of our rev-vdW-DF2 calculations of a fragment or a saddle in a layer of another, made after this rule was chosen, the mean rise was 0.52 eV, and 0.80 eV by this rule, whose mean error was 0.50 eV (77% of the rises' mean size). 40% of those layers were of O, CO, Cl or F, and 75% on pure metals. A full layer can jam, since a step's products need their whole size in it, which can give a false lack of growth. Growth can be very sensitive to those sizes: making one residue 7% smaller cut one cycle's a hundredfold, and giving fragments that differ only in H their own sizes, in place of one, moved some onsets by over 200 K, in several functionals alike. The model also assumes that H crowds only H, that bare metal atoms crowd only each other, that a co-reactant's own O, N, halogen, Si, B, Al or Zn species crowd only each other (but for O beside a halide or oxide precursor), and that all the rest crowd each other. In DFT's layers those groups do crowd each other. The assumption stands in for a real layer's defects and for reactions on top of it, so the groups' amounts can add up to more than a real face holds. One further run has a single group."}, "checks_against_measurements": ["This model missed our pass mark against published processes (70% of each outcome right, and temperatures within 50 K, better than guessing their median and 75% in order). So did an earlier version, whose cases guided its changes. It ran at its own doses, on flat faces, and is fitted to no case, but wasn't built blind to any. Growth counted, self-limited or not, at any temperature that the paper tried, unless one foreign solid stayed favoured. The figures are rev-vdW-DF2's. Its new cases are too few for a pass. Of 6 processes that grew the metal, it grew it in 3, but all of those are just old cases with one more dose. In 6 that grew an oxide or a nitride, it grew no metal, but nothing else either. For 7 precursors, its temperatures of decomposition were a mean 219 K from the published ones (42% of the absolute temperature; +162 K with its sign), or 120 K (23%; +40 K) if their carbon can become graphite, against 85 K for guessing their median. Many of the published ones are only upper bounds, and one is disputed. On the old cases, which are no test of the changes, it grew the metal in 19 of the 24 that did (RPBE in 4, and rev-vdW-DF2 in 2 if every adsorbate crowds every other), and wrongly in 3 of the 11 that didn't. It was off by 78 K (16%; +58 K) in 18 lowest reported temperatures of growth, against 47 K for guessing, and by 267 K (50%; +255 K) in 8 of decomposition, or 126 K (24%; +37 K) with graphite, against 86 K. Temperatures outside 50 to 650 °C count as those ends, and without graphite 9 of the 15 precursors didn't decompose below 650 °C. Most of the processes that grew the metal burn the ligands of Ru, Rh or Ir, and none confirms the model's growth from a chloride, or of a silicide or an aluminide.", "Against the tabulated enthalpies of 26 whole reactions of 12 precursors (halides, carbonyls and RuO₄), for each molecule of precursor, the mean absolute error was 1.57 eV (47% of the mean size) in rev-vdW-DF2, 1.59 (47%) in r²SCAN+rVV10, 1.94 (57%) in optB88-vdW and 1.76 (52%) in RPBE. Every one was too far uphill in every method, so the methods' spread doesn't show this error. VASP repeated three of them in all but RPBE, and was a further 0.05 to 0.36 eV uphill (2% to 13% of the error). In rev-vdW-DF2, 93 differences between them of over 0.3 eV (5.1 on average) were 15% off, and 95% had the right sign. So rev-vdW-DF2 missed our pass mark (0.5 eV and 15%). For 3 that burn two precursors' ligands, the mean absolute error was 5.53 eV (8.9% of the mean size) in rev-vdW-DF2, 4.46 (7.1%) in r²SCAN+rVV10, 5.67 (9.1%) in optB88-vdW and 4.88 (7.8%) in RPBE. So rev-vdW-DF2 missed our pass mark (the same).", "Against 15 barriers of small molecules on Ru, Rh, Ir and NiAl, derived from measurements (three are those of functionals that match molecular beams, one of them RPBE), the mean absolute error was 0.41 eV (46% of the mean size) in rev-vdW-DF2, 0.50 (55%) in r²SCAN+rVV10, 0.35 (39%) in optB88-vdW and 0.16 (18%) in RPBE. On average rev-vdW-DF2 put the 7 from the gas 0.56 eV (77%) too low, the 5 splittings on the surface 0.29 eV (31%) too low and the 3 recombinations 0.28 eV (22%) too high. In rev-vdW-DF2, 29 differences between them of over 0.2 eV (0.87 on average) were 58% off, and 86% had the right sign. So rev-vdW-DF2 missed our pass mark (0.2 eV and 25%, with differences under 50% off and 85% right in sign). RPBE met it. Trends between faces are barely tested. No measured case had a halogen, a precursor or a large ligand, or was on Mo or a silicide.", "Against 9 binding energies of H, O and small molecules on Ru, Rh and Ir, derived from measurements, the mean absolute error was 0.33 eV (29% of the mean size) in rev-vdW-DF2, 0.49 (43%) in r²SCAN+rVV10, 0.33 (29%) in optB88-vdW and 0.29 (25%) in RPBE. In rev-vdW-DF2, all of them were too strong. RPBE's error is mostly that of NH₃ and two alkanes, which it binds too weakly or not at all. In rev-vdW-DF2, 7 differences between them of over 0.2 eV (0.61 on average) were 25% off, and 100% had the right sign. So rev-vdW-DF2 missed our pass mark (0.2 eV and 25%, with differences under 50% off and 85% right in sign). Trends between faces are barely tested. No measured case had a halogen, a precursor or a large ligand, or was on Mo or a compound."], "this_network": {"fragments": 37, "steps": {"with a saddle": 55, "with no saddle on their lowest proposed path": 2, "with an estimated top": 1}, "layers": 10}, "how_steps_are_given": "Each functional's list is the reaction energy and the barrier (electronic, in eV), and log10 of the rate constant per second at 200, 300 and 400 °C. All are for the bare face, and count from reactants that lie apart, so crowding changes them. A rate is the constant times each reactant's coverage, and a landing's is for one site at its dose's pressure. The bonds and the prefactor are rev-vdW-DF2's, and the prefactor goes with the electronic barrier at 300 °C. The lists of fastest steps rank only scissions, chosen transfers and desorption, and not additions or most other reverse steps, which may be faster.", "cycle": {"simulation": "rev-vdW-DF2's at 75 °C", "outcome": "unlimited growth, with solid C favoured", "its last cycle's balance for each Ru atom, to two figures, without traces but with side reactions, which an endless supply of gas can make huge": "0.33 Ru3(CO)12(g) → Ru(s) + 4 CO(g)", "route": "One closed route along that cycle's net flows, for one unit of Ru. Others run beside it, so its net reaction needn't be the balance. On balance this route takes up no CH3OH.", "net": {"reaction": "1/3 Ru3(CO)12(g) → Ru(s) + 4 CO(g)", "electronic energy, and free energy at 200, 300 and 400 °C with each gas at 1 bar, in eV": {"rev-vdW-DF2": [3.2, 0.4, -0.13, -0.66], "r²SCAN+rVV10": [3.44, 0.64, 0.11, -0.41], "optB88-vdW": [3.18, 0.38, -0.15, -0.68], "RPBE": [2.75, -0.05, -0.58, -1.11]}, "agreement": "The functionals disagree on the sign at 300 °C, where they differ by up to 0.69 eV, or 285% of its mean size.", "by_other_methods": {"about": "Enthalpy at 298 K, partly from measurement. The gases and the solid's free atoms are in each method, in Gaussians, with rev-vdW-DF2's vibrations. The atoms condense by their elements' measured enthalpies of sublimation (CRC Handbook, 2000), and a compound forms from its elements in rev-vdW-DF2. It has no spin–orbit coupling, whose lowering of a heavy atom would put deposition further downhill. No rate or simulation uses it. Against the tabulated enthalpies of 12 reductions of gaseous halides and oxides by H₂, the mean absolute error was 0.46 eV (20% of the mean size) in ωB97M-V, 0.55 (23%) in ωB97M(2) and 0.35 (15%) in CCSD(T). So ωB97M-V missed our pass mark (0.5 eV and 15%). On the 26 reactions by which the slabs' methods were checked, the mean absolute error was 0.72 eV (21% of the mean size) in ωB97M-V, 0.85 (25%) in ωB97M(2) and 0.32 (9.4%) in CCSD(T). On the 3 that burn ligands, the mean absolute error was 1.68 eV (2.7% of the mean size) in ωB97M-V, 1.68 (2.7%) in ωB97M(2) and 0.32 (2.1%) in CCSD(T) (on the 1 that gave a value). No scored case had Rh or Ir.", "enthalpy_at_25_°C_eV": {"ωB97M-V": 1.38, "ωB97M(2)": 2.49}}}, "doses": [{"dose": "Ru3(CO)12", "sum": "1/3 Ru3(CO)12(g) + 4 CO* → Ru(CO)4* + 4 CO(g)", "steps": [{"step": "Ru3(CO)12(g) → 3 Ru(CO)4*", "times": "1/3", "rev-vdW-DF2": [-8.9, 0.0, 3.5, 3.4, 1.7], "r²SCAN+rVV10": [-10.4, 0.0, 3.5, 3.5, 3.3], "optB88-vdW": [-8.04, 0.0, 3.5, 3.4, 1.8], "RPBE": [-4.17, 0.0, -3.2, -6.9, -9.4]}, {"step": "CO* → CO(g)", "times": "4", "rev-vdW-DF2": [2.03, 2.03, -5.3, -1.7, 0.8], "r²SCAN+rVV10": [2.22, 2.22, -7.3, -3.4, -0.6], "optB88-vdW": [1.99, 1.99, -4.8, -1.3, 1.1], "RPBE": [1.65, 1.65, -1.2, 1.7, 3.7], "log10_prefactor": 16.2}]}, {"dose": "CH3OH", "sum": "Ru(CO)4* → Ru(s) + 4 CO*", "steps": [{"step": "Ru(CO)4* → Ru(CO)3* + CO*", "rev-vdW-DF2": [-0.49, 0.24, 11.0, 11.5, 11.9], "r²SCAN+rVV10": [-0.46, 0.36, 9.8, 10.5, 11.0], "optB88-vdW": [-0.59, 0.1, 12.5, 12.8, 12.9], "RPBE": [-0.72, 0.0, 13.0, 13.1, 13.1], "bonds_at_the_saddle": "Ru–O 2.75 Å", "log10_prefactor": 13.6}, {"step": "Ru(CO)3* → Ru(CO)2* + CO*", "note": "Its top isn't a converged saddle, but is held where a learned potential's was.", "rev-vdW-DF2": [-0.11, 0.21, 11.0, 11.3, 11.6], "r²SCAN+rVV10": [-0.18, 0.24, 10.7, 11.1, 11.4], "optB88-vdW": [-0.08, 0.23, 10.8, 11.2, 11.5], "RPBE": [-0.05, 0.26, 10.4, 10.9, 11.2], "log10_prefactor": 13.2}, {"step": "Ru(CO)2* → Ru(CO)* + CO*", "rev-vdW-DF2": [0.18, 0.41, 9.1, 9.9, 10.5], "r²SCAN+rVV10": [0.25, 0.51, 8.0, 9.0, 9.7], "optB88-vdW": [0.07, 0.33, 10.0, 10.6, 11.1], "RPBE": [-0.23, 0.13, 12.1, 12.4, 12.6], "bonds_at_the_saddle": "Ru–O 3.27 Å", "log10_prefactor": 13.5}, {"step": "Ru(CO)* → Ru* + CO*", "rev-vdW-DF2": [-0.19, 0.27, 10.0, 10.5, 10.9], "r²SCAN+rVV10": [-0.21, 0.27, 9.9, 10.5, 10.8], "optB88-vdW": [-0.22, 0.26, 10.1, 10.5, 10.9], "RPBE": [-0.22, 0.31, 9.6, 10.2, 10.6], "bonds_at_the_saddle": "Ru–C 2.84 Å", "log10_prefactor": 12.9}, {"step": "Ru* → Ru(s)", "reaction_energy_eV": {"rev-vdW-DF2": -1.34, "r²SCAN+rVV10": -1.37, "optB88-vdW": -1.26, "RPBE": -1.24}}]}]}, "competing_reactions": {"fastest_steps_of_each_reactant_and_ligand": {"Ru(CO)4*": [{"step": "Ru(CO)4* → Ru(CO)3* + CO*", "values": "as above"}, {"step": "Ru(CO)4* → Ru(CO)4(g)", "rev-vdW-DF2": [4.19, 4.19, -25.0, -17.3, -11.9], "r²SCAN+rVV10": [4.85, 4.85, -32.2, -23.2, -16.9], "optB88-vdW": [3.91, 3.91, -22.1, -14.8, -9.8], "RPBE": [2.11, 2.11, -3.0, 1.0, 3.7], "log10_prefactor": 19.5}], "CH3OH*": [{"step": "CH3OH* → CH3OH(g)", "rev-vdW-DF2": [0.76, 0.76, 8.6, 9.8, 10.7], "r²SCAN+rVV10": [0.92, 0.92, 6.9, 8.5, 9.5], "optB88-vdW": [0.78, 0.78, 8.4, 9.6, 10.5], "RPBE": [0.12, 0.12, 13.0, 13.1, 13.1], "log10_prefactor": 16.5}, {"step": "CH3OH* → CH3O* + H*", "rev-vdW-DF2": [-0.69, 0.74, 7.1, 8.1, 8.8], "r²SCAN+rVV10": [-0.77, 0.8, 6.4, 7.5, 8.3], "optB88-vdW": [-0.65, 0.78, 6.6, 7.7, 8.5], "RPBE": [-0.46, 0.84, 6.0, 7.2, 8.0], "bonds_at_the_saddle": "O–H 1.43 Å", "log10_prefactor": 14.6}, {"step": "CH3OH* → CH2OH* + H*", "rev-vdW-DF2": [-0.25, 0.66, 6.6, 7.5, 8.2], "r²SCAN+rVV10": [-0.35, 0.64, 6.7, 7.6, 8.3], "optB88-vdW": [-0.1, 0.77, 5.3, 6.5, 7.3], "RPBE": [0.07, 0.88, 4.2, 5.5, 6.5], "bonds_at_the_saddle": "C–H 1.50 Å", "log10_prefactor": 13.3}], "CO*": [{"step": "CO* → CO(g)", "values": "as above"}, {"step": "CO* → C* + O*", "rev-vdW-DF2": [-0.25, 2.03, -8.7, -5.1, -2.5], "r²SCAN+rVV10": [-0.44, 2.07, -9.1, -5.4, -2.8], "optB88-vdW": [-0.18, 2.13, -9.8, -5.9, -3.2], "RPBE": [0.21, 2.42, -12.9, -8.5, -5.4], "bonds_at_the_saddle": "C–O 1.77 Å", "log10_prefactor": 12.8}]}, "the_precursor_alone": {"about": "One dose and purge of the precursor on the clean face at 400 °C, in rev-vdW-DF2's simulation.", "gases_given_off_less_taken_up_per_nm2": {"CO(g)": 560000, "Ru(CO)4(g)": -140000, "Ru3(CO)12(g)": -1600}, "left_on_each_nm2": {}, "one_of_its_routes": "Ru(CO)4(g) → Ru(s) + 4 CO(g)", "steps": [{"step": "Ru(CO)4(g) → Ru(CO)4*", "rev-vdW-DF2": [-4.19, 0.0, 0.7, 2.8, 3.7], "r²SCAN+rVV10": [-4.85, 0.0, -1.1, 1.3, 2.9], "optB88-vdW": [-3.91, 0.0, 0.6, 2.7, 3.7], "RPBE": [-2.11, 0.0, 3.7, 3.7, 3.7]}, {"step": "Ru(CO)4* → Ru(CO)3* + CO*", "values": "as above"}, {"step": "Ru(CO)3* → Ru(CO)2* + CO*", "values": "as above"}, {"step": "Ru(CO)2* → Ru(CO)* + CO*", "values": "as above"}, {"step": "Ru(CO)* → Ru* + CO*", "values": "as above"}, {"step": "CO* → CO(g)", "times": "4", "values": "as above"}, {"step": "Ru* → Ru(s)", "values": "as above"}]}, "by_thermodynamics": {"about": "Each reactant's most favourable overall reaction by itself or with the film, whatever its rate, among the calculated solids and this network's gases, by rev-vdW-DF2's free energy at 300 °C.", "Ru3(CO)12": {"reaction": "Ru3(CO)12(g) → 3 Ru(s) + 6 C(s) + 6 CO2(g)", "electronic energy, and free energy at 200, 300 and 400 °C with each gas at 1 bar, in eV": {"rev-vdW-DF2": [-5.62, -7.98, -8.47, -8.93], "r²SCAN+rVV10": [-5.62, -7.99, -8.47, -8.94], "optB88-vdW": [-5.04, -7.4, -7.89, -8.35], "RPBE": [-4.58, -6.95, -7.43, -7.9]}, "agreement": "The functionals agree on the sign at 300 °C, where they differ by up to 1.04 eV, or 13% of its mean size."}, "CH3OH": {"reaction": "CH3OH(g) → 1/4 CO2(g) + 3/4 CH4(g) + 1/2 H2O(g)", "electronic energy, and free energy at 200, 300 and 400 °C with each gas at 1 bar, in eV": {"rev-vdW-DF2": [-0.68, -0.99, -1.04, -1.09], "r²SCAN+rVV10": [-0.7, -1.01, -1.06, -1.11], "optB88-vdW": [-0.68, -0.99, -1.04, -1.1], "RPBE": [-0.78, -1.09, -1.15, -1.2]}, "agreement": "The functionals agree on the sign at 300 °C, where they differ by up to 0.11 eV, or 10% of its mean size."}}, "decomposition_in_the_gas": {"method": "Single points in Gaussian bases in our DFT code, on PBE0-D3(BJ) structures, for the single steps that a search with the learned potential OrbMol-v2 found likeliest. Saddles have transition-state theory's rates, and bonds that break without one a ceiling, from rejoining at every collision. The rates are for 10 Pa of the vapour in 100 Pa of N2, and are forward ones alone, so less is lost where the products rejoin. Surfaces, chains and routes of several steps aren't counted, and can be far faster. Against 5 measured rates of silanes' and aluminium alkyls' eliminations at high pressure, the rates were off by a mean factor of 18.1 in ωB97M-V, 19.8 in PBE0-D3(BJ) and 86.0 in r²SCAN-D4. As free-energy barriers, in ωB97M-V, 8 differences between them of over 0.2 eV (0.68 on average) were 29% off, and 100% had the right sign. So ωB97M-V missed our pass mark (tenfold, with differences under 50% off and 85% right in sign). No transition metal's rate was checked, nor the slowing at low pressure. These rates aren't in the simulation.", "Ru3(CO)12": {"fastest_at_400_°C": "Ru(CO)4 → Ru(CO)3 + CO", "log10 of a ceiling on the calculated channels' forward rate per second at 200, 300 and 400 °C": {"ωB97M-V": [-1.8, 1.8, 3.9], "PBE0-D3(BJ)": [0.5, 3.7, 4.4], "r²SCAN-D4": [1.1, 4.1, 5.3], "ωB97M(2)": [-1.0, 2.4, 4.8]}, "notes_on_the_results": {"doubts": ["The splitting of Ru3(CO)12 isn't counted as decomposition. In ωB97M-V, under 0.1% of the formula units in 10 Pa are single Ru(CO)4 at 100 °C, and 94.7% at 400 °C. The total lacks their reactions with each other, and the oligomers' own channels, but for a neutral ligand's loss."]}}, "CH3OH": {"fastest_at_400_°C": "CH3OH → CH3 + OH", "log10 of a ceiling on the calculated channels' forward rate per second at 200, 300 and 400 °C": {"ωB97M-V": [-27.2, -20.1, -15.0], "PBE0-D3(BJ)": [-26.3, -19.3, -14.4], "r²SCAN-D4": [-24.5, -17.9, -13.2], "ωB97M(2)": [-27.5, -20.3, -15.2], "CCSD(T)": [-26.8, -19.7, -14.8]}}}}, "simulated_growth": {"about": "Simulated every 25 °C. Growth is the metal's atoms a nm² in the last cycle, and counts from 0.15. It's unlimited, as in chemical vapour deposition, if it's over 30 or if a dose of the precursor by itself still deposits over a quarter as much after 200 to 1,900 s of it, on the shared steps, which lack any traps or routes that this cycle's add. That deposit may then still be changing, by tenfold or more. What one reactant deposits otherwise is named at about that share, and etching is a net loss of the metal. Such rates assume an endless supply of gas. Self-limited growth needn't be saturated, since the cycle may clear the residues that stop a reactant by itself. A window is where growth is self-limited, the metal's share of the deposit is within 9 at.% of the film's, the precursor doesn't go on depositing with its residues, and no foreign solid is named. One is named only if it's favoured at the end of every dose (in unlimited growth, of the precursor's), among the elements and the incomplete set of compounds, nearly all binary, that were calculated. The face also has to hold over one atom a nm² of each of its foreign elements, even if only in whole ligands, so a solid may be favoured within a window too. Of several, the one that gains most for each of its atoms is named, though another may be more stable. All four functionals put every checked deposition from a halide, a carbonyl or RuO4 too far uphill, by about half of its enthalpy's mean size, so a lack of growth, or etching, may be false even where they agree.", "doubt": "The precursor's carbon has no sink in the model's main runs, so any that stays shuts the face, and limits the growth by assumption. A lack of deposition by the precursor alone, or a window's upper end, is therefore no sign that it's stable. In the other limit, if its carbon can also become graphite with no barrier, which may be too easy, the precursor alone first goes on depositing at 100 °C in rev-vdW-DF2. Only bare C atoms and chains become graphite, so any other fragments can jam the face, and delay that by over 100 K.", "rev-vdW-DF2": {"outcomes": {"50 °C": "no growth of Ru", "75 to 650 °C": "unlimited growth, with solid C favoured"}, "°C": [100, 150, 200, 250, 300, 350, 400], "Ru in a cycle": [1.7, 39, 1100, 10000, 62000, 66000, 140000], "Ru from the precursor alone, with no sink for its carbon": [1.7, 39, 1200, 18000, 160000, 190000, 140000], "Ru from the precursor alone, if its residues can form solids, and its carbon graphite, with no barrier": [1.7, 39, 1200, 18000, 160000, 190000, 140000], "still_changing_in_the_last_cycle": "225 to 375 °C", "C left in broken ligands by its first dose": [0, 0, 0, 0, 0, 0, 0], "at_50_°C_where_the_cycles_give_no_growth": {"left_on_each_nm2": {"CO*": 5.3, "Ru(CO)4*": 1.8}, "most_limiting_step": "CO* → CO(g), in the dose and purge of Ru3(CO)12. Its barrier on the bare face is 2.03 eV. Made ten times faster both ways, it raises the growth a few cycles later from 0.013 to 0.066, the most of 4 tried that pile up no residue. Over the last 20 of 200 more cycles the mean growth is 0.079 with that haste, and 0.013 without."}}, "r²SCAN+rVV10": {"outcomes": {"50 °C": "no growth of Ru", "75 to 100 °C": "no growth of Ru, with solid C favoured", "125 to 650 °C": "unlimited growth, with solid C favoured"}, "°C": [100, 150, 200, 250, 300, 350, 400], "Ru in a cycle": [0.15, 4.5, 82, 1500, 11000, 15000, 35000], "Ru from the precursor alone, with no sink for its carbon": [0.059, 4.5, 86, 1800, 22000, 170000, 220000], "Ru from the precursor alone, if its residues can form solids, and its carbon graphite, with no barrier": [0.059, 4.5, 86, 1800, 22000, 170000, 220000], "still_changing_in_the_last_cycle": "275 to 350 and 475 °C", "C left in broken ligands by its first dose": [0, 0, 0, 0, 0, 0, 0.009], "at_100_°C_where_the_cycles_give_no_growth": {"left_on_each_nm2": {"Ru(CO)4*": 2.9, "CO*": 1.2}, "most_limiting_step": "CO* → CO(g), in the dose and purge of Ru3(CO)12. Its barrier on the bare face is 2.22 eV. Made ten times faster both ways, it raises the growth a few cycles later from 0.15 to 1, the most of 3 tried that pile up no residue. Over the last 20 of 200 more cycles the mean growth is 1 with that haste, and 0.15 without."}}, "optB88-vdW": {"outcomes": {"50 °C": "no growth of Ru", "75 to 650 °C": "unlimited growth, with solid C favoured"}, "°C": [100, 150, 200, 250, 300, 350, 400], "Ru in a cycle": [2.2, 120, 2800, 24000, 150000, 160000, 140000], "Ru from the precursor alone, with no sink for its carbon": [2.2, 130, 3200, 42000, 250000, 200000, 140000], "Ru from the precursor alone, if its residues can form solids, and its carbon graphite, with no barrier": [2.2, 130, 3200, 42000, 250000, 200000, 140000], "still_changing_in_the_last_cycle": "225 to 250 and 300 to 350 °C", "C left in broken ligands by its first dose": [0, 0, 0, 0, 0, 0, 0], "at_50_°C_where_the_cycles_give_no_growth": {"left_on_each_nm2": {"CO*": 12}, "most_limiting_step": "CO* → CO(g), in the dose and purge of Ru3(CO)12. Its barrier on the bare face is 1.99 eV. Made ten times faster both ways, it raises the growth a few cycles later from 0.038 to 0.22, the most of 3 tried that pile up no residue. Over the last 20 of 200 more cycles the mean growth is 0.22 with that haste, and 0.038 without."}}, "RPBE": {"outcomes": {"50 to 175 °C": "unlimited growth", "200 to 525 °C": "unlimited growth, with solid C favoured", "550 to 650 °C": "unlimited growth"}, "°C": [100, 150, 200, 250, 300, 350, 400], "Ru in a cycle": [1200, 21000, 140000, 160000, 150000, 140000, 140000], "Ru from the precursor alone, with no sink for its carbon": [1200, 21000, 140000, 160000, 150000, 140000, 140000], "Ru from the precursor alone, if its residues can form solids, and its carbon graphite, with no barrier": [1200, 21000, 140000, 160000, 150000, 140000, 140000], "C left in broken ligands by its first dose": [0, 0, 0, 0, 0, 0, 0]}, "rev-vdW-DF2, if every adsorbate crowds every other": {"50 °C": "no growth of Ru", "75 °C": "unlimited growth", "100 to 650 °C": "unlimited growth, with solid C favoured"}}, "one_simulated_cycle": {"about": "Cycle 100 of rev-vdW-DF2's simulation at 75 °C, on each nm². Only the largest amounts are given.", "doses": [{"dose": "Ru3(CO)12", "gases_given_off_less_taken_up": {"CO(g)": 1.4, "Ru3(CO)12(g)": -0.12}, "left_after_its_purge": {"CO*": 11, "Ru(CO)4*": 0.3}}, {"dose": "CH3OH", "gases_given_off_less_taken_up": {"CO(g)": 0.047}, "left_after_its_purge": {"CO*": 12}}]}, "simulated_window_up_to_400_°C": {"rev-vdW-DF2": "none", "r²SCAN+rVV10": "none", "optB88-vdW": "none", "RPBE": "none", "agreement": "No functional has one.", "rev-vdW-DF2, if every adsorbate crowds every other": "none"}}